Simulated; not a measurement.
{"formula": "BeBrCl", "space_group": "Ima2", "property": "relaxed structure and formation energy", "method": {"name": "r²SCAN+rVV10", "program": "dft", "known_error": "On crystals of molecules or chains in our tests, it missed measured formation enthalpies by 0.07 eV per atom and volumes by 3% on average. Its competing phases and elements may have used any of our builds. Put on one zero, their energies agreed within 0.13 meV per atom in nine of ten, but about one magnetic run in fifty ended in another state."}, "notes": ["A learned potential took the relaxation's first steps, and DFT finished it. No distortion of lower symmetry was looked for, except any that an order of spins or orbitals brings, so the crystal may be unstable against one.", "The hull is built from a list of measured and predicted phases of these elements, in the same method. Most of those were relaxed by a learned potential and then loosely by DFT, which in a few left the potential's cell as it was.", "The formation energy is relative to hcp Be, solid Br₂ and Cl₂ molecules.", "The gap of a halide in r²SCAN+rVV10 is typically 25 to 35% too narrow, by our tests."], "values": {"formation_energy_eV_per_atom": -1.41, "energy_above_hull_meV_per_atom": 12, "cohesive_energy_eV_per_atom": 3.64, "band_gap_eV": 6.28, "gap_is_direct": false, "least_direct_gap_eV": 6.38, "density_g_per_cm3": 2.83, "volume_Å3_per_atom": 24.34, "magnetic_order": "none", "dimensions_of_bonding": 1, "is_polar": true, "nearest_neighbours_Å": {"Be–Cl": 2.03, "Be–Br": 2.19}, "neighbours": {"Be": "2 Cl at 2.03 Å and 2 Br at 2.19 Å [BeCl₂Br₂ tetrahedron, angles 101 to 115°]", "Br": "2 Be at 2.19 Å (75° apart)", "Cl": "2 Be at 2.03 Å (82° apart)"}, "shortest_distances_of_other_pairs_Å": {"Be–Be": 2.67}, "lowest_mixture_of_other_formulas": [{"formula": "BeBr2", "space_group": "Ibam", "share_of_atoms": 0.5, "formation_energy_eV_per_atom": -1.137, "structure_is_from": "the Materials Project"}, {"formula": "BeCl2", "space_group": "I4_1/acd", "share_of_atoms": 0.5, "formation_energy_eV_per_atom": -1.707, "structure_is_from": "the Materials Project"}], "energy_above_that_mixture_meV_per_atom": 12}, "structure": {"cell": {"a": 5.34, "b": 10.222, "c": 5.351}, "sites": [["Be", "4a", 0, 0, 0], ["Br", "4b", 0.25, 0.1213, 0.2268], ["Cl", "4b", 0.25, 0.6042, 0.2961]], "relaxed_in": "r²SCAN+rVV10", "before_relaxation": {"source": "a calculated one from the Open Quantum Materials Database", "space_group": "Ima2", "cell": {"a": 5.39, "b": 10.92, "c": 5.821}, "sites": [["Be", "4a", 0, 0, 0], ["Br", "4b", 0.25, 0.1145, 0.2071], ["Cl", "4b", 0.25, 0.5963, 0.312]]}}, "notes_on_the_results": {"notes": ["Through its 2 Br and 2 Cl, Be shares edges with 2 Be.", "The strongest bonds, judged by their lengths, form chains, and the shortest contact between those is Br–Br at 3.75 Å.", "Another structure of this formula, one from OQMD in space group Ima2 too, lies 2 meV per atom below the crystal, which counts as a tie, and has nearly the same volume.", "No moments survive from a start with parallel spins.", "The band gap is indirect, from the zone-boundary point k = (0, 0.5, 0.5) to Γ. The least direct gap lies at Γ. Here k is in the reciprocal axes of the conventional cell."]}, "run_times": {"relaxation_and_ground_state": ["The learned potential PET-MAD, first guess at the structure, which DFT may not use (6 atoms): 23 s on 4 vCPUs (Intel Xeon).", "r²SCAN+rVV10 single point (6 atoms, 72 k-points, spin-polarised): 7 s on 4 vCPUs (Intel Xeon).", "r²SCAN+rVV10 relaxation (6 atoms, 72 k-points, 8 steps): 11 s on 4 vCPUs (Intel Xeon).", "r²SCAN+rVV10 relaxation (6 atoms, 245 k-points, 2 steps): 5 s on 16 vCPUs (Intel Xeon).", "r²SCAN+rVV10 single point with band energies, 2 runs (6 atoms, 72 k-points): 5 s (bands at 19 k-points) and 10 s (bands at 91 k-points) on 4 vCPUs (Intel Xeon).", "Together these used 5.1 vCPU-minutes."]}}